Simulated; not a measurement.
{"formula": "Mg2CdZnS4", "space_group": "I-42m", "property": "point defect", "of": {"defect": "Zn on Mg's site"}, "method": {"name": "HSE06 supercell at one k-point, with the atoms held where r²SCAN left them after a search in PBEsol, and corrected for its size", "program": "VASP 6.6.1, with our DFT code for the band gap and the permittivities, and pydefect 0.10.1 for the correction", "known_error": "This sort of defect wasn't checked systematically, but donors' levels deeper than 0.1 eV were 0.3 eV from measured ones on average, and anion vacancies' 0.5 eV."}, "notes": ["Charges from +2 to −2 were calculated, in a supercell of 48 atoms whose images lie 10.6 Å apart. There, at one mean-value k-point, away from Γ, VASP relaxed 16 defect structures with PBEsol, and then, with r²SCAN, the best at each charge that the defect held. A relaxation stops, often at its first step in the second functional, once it is predicted to gain under 4 meV more in the first or 8 meV in the second, and that gain is counted. One that runs out of steps may have up to 50 meV left. The size correction (after Kumagai and Oba) uses a static permittivity of 7.4 to 7.5 by axis.", "An electron that might trap itself beside it wasn't sought. This Zn has no valence electron left to give once the defect's charge is 0, so at +2 the further holes are on the host's atoms. Only the nearest neighbours are listed, so longer bonds may be left out.", "The remaining notes are on the crystal's structure and ground state.", "The gap in r²SCAN is typically 20 to 30% too narrow, by our tests."], "caution": "Some of these results are doubtful; see the notes after them.", "values": {"host_band_gap_eV": 3.46, "stable_charges": [2, 0], "further_charges_may_be_stable": true, "transition_levels": [{"charges": "+2/0", "above_valence_band_eV": 0.08, "below_conduction_band_eV": 3.38}]}, "structure": {"cell": {"a": 5.669, "c": 11.184}, "sites": [["Mg", "4d", 0, 0.5, 0.25], ["Cd", "2a", 0, 0, 0], ["Zn", "2b", 0, 0, 0.5], ["S", "8i", 0.2348, 0.2348, 0.3748]], "relaxed_in": "r²SCAN", "starting_structure": "a calculated one from the Alexandria database"}, "ground_state": {"method": "r²SCAN", "program": "our DFT code", "energy_above_hull_meV_per_atom": 22, "magnetic_order": "none"}, "notes_on_the_results": {"notes": ["VASP then ran HSE06 on two of the defect's structures and on the perfect cell, with the atoms held. Those are the states that were stable in r²SCAN or might become so, and the hybrid hasn't tested any other charge. The valence-band top is the perfect cell's highest level, moved by r²SCAN's step from its k-point to the true top, and the gap of 3.5 eV is HSE06's by our DFT code.", "As the Fermi level rises through the gap, the defect's charge goes from +2 to 0. (+2/0) lies 0.08 eV above the valence-band top and 3.38 eV below the conduction-band bottom. It takes more than one electron at once, and there the charge +1 lies at most 0.08 eV higher (which is what a free hole adds to the charge of 0), so the size of any negative U isn't known. No negative state was found to be stable in the gap.", "Counting from the valence-band top, the study from r²SCAN's energies, in the same gap, has no level in the gap.", "At a charge of 0, it has 4 S at 2.36 Å, where Mg had 4 S at 2.45 Å. At a charge of +2, it has 4 S at 2.23 to 2.45 Å, where Mg had 4 S at 2.45 Å, and lies 0.5 Å off the site, and one S atom has moved 1.1 Å off its site, and two S have formed a bond of 2.13 Å.", "That near the valence-band top, and at so high a charge, (+2/0) may not lie in the gap at all, given the error of the correction for the cell's size.", "HSE06 often makes so wide a gap too narrow, by a few tenths of an eV or, in the widest, by over 2 eV, so levels may lie further from one edge or both than is given, and one just inside the true gap may be missed."]}, "run_times": {"this_property": ["Our DFT code, r²SCAN single point (8 atoms, 75 k-points): 8 s on 4 vCPUs (AMD EPYC).", "Our DFT code, HSE06 single point (8 atoms, 75 k-points): 28 s on 16 vCPUs (AMD EPYC).", "Our DFT code, r²SCAN single point with band energies (8 atoms, 5×5×5 k-mesh, bands at 4 k-points): 10 s on 4 vCPUs (AMD EPYC).", "Our DFT code, r²SCAN DFPT Γ-point phonons, permittivity and Born charges with their ground state (8 atoms, 75 k-points, further k-points of its own for the field's response): 15 s on 16 vCPUs (AMD EPYC).", "pydefect, finite-size charge corrections, 16 runs: 2 to 6 s each on 4 vCPUs, summing to 40 s.", "Its runs, timed or not, include those on the perfect crystal, and the semilocal search for the defect's structures."]}}